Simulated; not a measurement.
{"formula": "La3Cu2AgIn3", "space_group": "P-62m", "property": "electric field gradients and quadrupole couplings", "method": {"name": "r²SCAN", "program": "dft", "known_error": "In our tests on 74 crystals, 83 quadrupole couplings of various elements lay typically 10% from the measured ones, and within 25% four times in five, though small ones can be far off."}, "notes": ["The gradients are for atoms at rest. Vzz is the tensor's principal value of largest size. A coupling is the size of eQVzz/h, for the isotope's tabulated quadrupole moment Q (Stone, IAEA, INDC(NDS)-0833, 2021).", "Spin–orbit coupling is left out, which can move the gradients at and beside In. In our tests it moved some heavy elements' by next to nothing, and Bi's in Bi₂Se₃ by over half."], "caution": "Some of these results are doubtful; see the notes after them.", "values": {"sites": {"La": {"Vzz_1e21_V_per_m2": 5.5, "asymmetry": 0.4, "isotope": "139La", "quadrupole_coupling_size_MHz": 27.4, "highest_NQR_line_MHz": 5.78}, "Cu": {"Vzz_1e21_V_per_m2": 5.7, "asymmetry": 0.0, "Vzz_axis": "along c", "isotope": "63Cu", "quadrupole_coupling_size_MHz": 30.3, "highest_NQR_line_MHz": 15.2}, "Ag": {"Vzz_1e21_V_per_m2": -2.94, "asymmetry": 0.0}, "In": {"Vzz_1e21_V_per_m2": 7.0, "asymmetry": 0.15, "isotope": "115In", "quadrupole_coupling_size_MHz": 131, "highest_NQR_line_MHz": 21.7}}}, "structure": {"cell": {"a": 7.614, "c": 4.361}, "sites": [["La", "3f", 0.4226, 0, 0], ["Cu", "2d", "1/3", "2/3", 0.5], ["Ag", "1a", 0, 0, 0], ["In", "3g", 0.7501, 0, 0.5]], "relaxed_in": "r²SCAN", "starting_structure": "a calculated one from the Open Quantum Materials Database"}, "ground_state": {"method": "r²SCAN", "program": "dft", "energy_above_hull_meV_per_atom": 22, "magnetic_order": "none"}, "notes_on_the_results": {"notes": ["By Löwdin's projections, Cu's d orbitals hold 9.70 electrons, and dxy + dx²−y² − (dxz + dyz)/2 − dz² is +0.02, with z along the axis of Vzz. These counts move charge from anions to cations, so they compare only between sites with like neighbours, and to about 0.03 electron. A positive imbalance makes Vzz more positive, but uneven p orbitals, which aren't counted, often outweigh it.", "At La, Ag and In, a coarser mesh of k-points may change the gradient by up to a quarter, or by 0.04 × 10²¹ V/m² where it is small."]}, "run_times": {"this_property": ["r²SCAN single point with electric field gradients (9 atoms, 2,299 k-points): 33 s on 16 vCPUs (AMD EPYC).", "r²SCAN single point with electric field gradients (9 atoms, 1,215 k-points): 60 s on 4 vCPUs (AMD EPYC).", "r²SCAN single point (9 atoms, 588 k-points): 50 s on 4 vCPUs (AMD EPYC).", "Together these used 16 vCPU-minutes."]}}